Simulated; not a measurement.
{"formula": "SrRh6Sn3Sb", "space_group": "P-6m2", "property": "vacancy", "of": {"defect": "Rh vacancy", "site": ["Rh", "3k", 0.2051, 0.7949, 0.5], "charge": 0}, "method": {"name": "r²SCAN supercell, relaxed in a fixed cell", "program": "dft", "known_error": "In 25 pure metals the vacancy's energy was 0.3 eV from the measured one on average and up to 1.1 eV off; no alloy or metallic compound was checked, and of magnetic compounds only two oxides, whose O vacancies were 0.3 and 0.9 eV too high."}, "notes": ["It is in a supercell of 66 atoms that repeats every 11.1 Å.", "In the compound the chemical potential of Rh is at most its element's, and wherever it is lower, the vacancy costs less by as much.", "An element's sites are numbered in the order in which the structure lists them.", "The values leave out spin–orbit coupling."], "structure": {"cell": {"a": 7.587, "c": 4.074}, "sites": [["Sr", "1a", 0, 0, 0], ["Rh", "3j", 0.532, 0.468, 0], ["Rh", "3k", 0.2051, 0.7949, 0.5], ["Sn", "3k", 0.8037, 0.1963, 0.5], ["Sb", "1c", "1/3", "2/3", 0]], "relaxed_in": "r²SCAN", "starting_structure": "a calculated one, made by putting other elements into a structure from the Materials Project or the Crystallography Open Database and relaxing it with the learned potential PET-OMat"}, "values": {"formation_energy_with_its_atom_put_in_its_element_eV": 0.82, "the_same_with_no_atom_moved_eV": 0.91, "element_as": "fcc Rh (space group Fm-3m)", "change_of_net_moment_muB": 0.0}, "ground_state": {"method": "r²SCAN", "program": "dft", "energy_above_hull_meV_per_atom": 0, "magnetic_order": "none"}, "notes_on_the_results": {"notes": ["Of the sites that DFT relaxed, the cheapest is Rh2.", "Relaxing moves the nearest atoms: 2 Sn by 0.01 Å outwards; 2 Sb by 0.09 Å inwards; 6 Rh by 0.01 Å outwards on average.", "A learned potential (PET-OMat) gave DFT its first guesses, and found no other low minimum by pushing the atoms around this vacancy. Also relaxed: Rh1, 0.56 eV higher (its largest move is Sb's 0.17 Å). That comparison is only on the relaxation's coarser k-points."]}, "run_times": {"this_property": ["The learned potential PET-OMat, relaxations of a supercell with a vacancy (65 atoms, 2 defect positions): 33 s on 16 vCPUs (Intel Xeon).", "r²SCAN relaxation in a fixed cell, 3 runs (3×3×3 k-mesh): from 91 s (65 atoms, 5 steps) to 4.4 min (66 atoms, 4 steps) on 16 vCPUs, summing to 7.7 min.", "r²SCAN single point, 8 runs: from 63 s (11 atoms, 1,050 k-points) to 5.0 min (65 atoms, 3×3×3 k-mesh, spin-polarised) on 16 vCPUs, summing to 22 min.", "r²SCAN single point (11 atoms, 162 k-points): 19 s on 4 vCPUs (Intel Xeon).", "Together these used 8.2 vCPU-hours.", "Its runs, timed or not, include those on the perfect crystal, but not any shared ones behind its element's energy."]}}